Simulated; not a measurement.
{"formula": "ZrV6Sn6", "space_group": "P6/mmm", "property": "electric field gradients and quadrupole couplings", "method": {"name": "r²SCAN", "program": "dft", "known_error": "In our tests on 74 crystals, none a known magnet or with a U, 83 quadrupole couplings lay typically 10% from the measured ones, but small ones can be far off, and in four salts with nearly degenerate d orbitals Fe's Mössbauer splittings were mostly 1.6 to 3 times too large."}, "notes": ["The gradients are for atoms at rest. Vzz is the tensor's principal value of largest size. A coupling is the size of eQVzz/h, for the isotope's tabulated quadrupole moment Q (Stone, IAEA, INDC(NDS)-0833, 2021). A site's number counts its element's sites in the structure's order.", "Spin–orbit coupling is left out, which can move the gradients at and beside Sn. In our tests it moved some heavy elements' by next to nothing, and Bi's in Bi₂Se₃ by over half."], "caution": "Some of these results are doubtful; see the notes after them.", "structure": {"cell": {"a": 5.461, "c": 9.196}, "sites": [["Zr", "1a", 0, 0, 0], ["V", "6i", 0.5, 0, 0.2469], ["Sn", "2c", "1/3", "2/3", 0], ["Sn", "2d", "1/3", "2/3", 0.5], ["Sn", "2e", 0, 0, 0.3279]], "relaxed_in": "r²SCAN", "starting_structure": "a guess, made by putting other elements into another crystal's structure, and relaxing or resizing it with learned potentials"}, "values": {"sites": {"Zr": {"Vzz_1e21_V_per_m2": -1.62, "asymmetry": 0.57, "isotope": "91Zr", "quadrupole_coupling_size_MHz": 6.89, "highest_NQR_line_MHz": 1.96}, "V": {"Vzz_1e21_V_per_m2": -5.57, "asymmetry": 0.64, "Vzz_axis": "at right angles to c", "isotope": "51V", "quadrupole_coupling_size_MHz": 7.0, "highest_NQR_line_MHz": 1.44}, "Sn1": {"Vzz_1e21_V_per_m2": -19.3, "asymmetry": 0.02}, "Sn2": {"Vzz_1e21_V_per_m2": -24.2, "asymmetry": 0.01}, "Sn3": {"Vzz_1e21_V_per_m2": 10.7, "asymmetry": 0.1}}}, "ground_state": {"method": "r²SCAN", "program": "dft", "energy_above_hull_meV_per_atom": 0, "magnetic_order": "ferrimagnetic"}, "notes_on_the_results": {"notes": ["By Löwdin's projections, V's d orbitals hold 4.02 electrons, and dxy + dx²−y² − (dxz + dyz)/2 − dz² is −0.13, with z along the axis of Vzz. These counts move charge from anions to cations, so they compare only between sites with like neighbours, and to about 0.03 electron. A positive imbalance makes Vzz more positive, but uneven p orbitals, which aren't counted, often outweigh it.", "At Zr, Sn1, Sn2 and Sn3, a coarser mesh of k-points may change the gradient by up to a quarter, or by 0.04 × 10²¹ V/m² where it is small.", "The gradients are those of the magnetic state, whose order, uneven filling of the orbitals or slight distortion can give a site a gradient or an asymmetry that the structure's symmetry forbids. Where it makes a site's atoms differ, the largest is given. Vzz runs from −5.57 to −5.32 at V. An NQR line leaves out the hyperfine field of that order, which would split it.", "The remaining notes are on the crystal's structure and ground state.", "Only some starts reach its moments, and DFT often gives such a metal moments that the real one lacks, so this one's may not be real.", "In its magnetic order, a distortion strains the crystal by up to 0.3%, which is averaged out in the structure that is given."]}, "run_times": {"this_property": ["r²SCAN single point with electric field gradients, 2 runs (13 atoms, spin-polarised): 40 s (360 k-points) and 73 s (864 k-points) on 16 vCPUs (AMD EPYC).", "r²SCAN single point (13 atoms, 600 k-points, spin-polarised): 99 s on 16 vCPUs (AMD EPYC).", "Together these used 57 vCPU-minutes."]}}